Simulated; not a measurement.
{"formula": "Na4Rh3VS8", "space_group": "R-3m", "property": "band gap", "method": {"name": "HSE06, without phonons or spin–orbit coupling", "program": "dft", "known_error": "In our tests on 44 magnetic insulators of 3d metals, HSE06 missed the measured gap, mostly an edge of absorption, by 0.7 eV on average, and was usually too wide."}, "notes": ["HSE06 can open a false gap in a magnetic chalcogenide, pnictide or intermetallic compound of V, Cr, Fe, Co or Ni that is really a metal, or make a real gap far too wide: in one of our tests three times the measured one.", "The remaining notes are on the crystal's structure and ground state.", "r²SCAN can choose the wrong magnetic order, or give one to a crystal that really has none."], "values": {"band_gap_eV": 2.05, "gap_type": null, "least_direct_gap_eV": null}, "structure": {"cell": {"a": 7.204, "c": 18.997}, "sites": [["Na", "3a", 0, 0, 0], ["Na", "9e", 0.5, 0, 0], ["Rh", "9d", 0.5, 0, 0.5], ["V", "3b", 0, 0, 0.5], ["S", "6c", 0, 0, 0.2294], ["S", "18h", 0.1641, 0.8359, 0.1007]], "relaxed_in": "r²SCAN", "starting_structure": "a calculated one from the Alexandria database"}, "ground_state": {"method": "r²SCAN", "program": "dft", "energy_above_hull_meV_per_atom": 21, "band_gap_eV": 0.59, "magnetic_order": "antiferromagnetic"}, "notes_on_the_results": {"notes": ["Whether the gap is direct is left open, since the calculated cell, of 32 atoms, is nearly 8 copies of a smaller one, whose bands it folds together."]}, "run_times": {"this_property": ["HSE06 single point with band energies (32 atoms, 15 k-points, bands at 8 k-points, spin-polarised): 2.3 min on 32 vCPUs (Intel Xeon)."]}}